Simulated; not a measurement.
{"conductor": "Rh (fcc)", "boundary": "Σ3 (77-5)/(-1 -1 11)[1-10] asymmetric tilt boundary", "disorientation_deg": 60.0, "series": ["The resistance of grain boundaries in Rh (fcc): the misorientation of the (111) twin, on other planes through [1-10]", "The resistance of the Σ3 (77-5)/(-1 -1 11)[1-10] asymmetric tilt boundary in cubic conductors"], "method": "Landauer transmission at zero bias between two semi-infinite perfect crystals, from plane-wave PAW DFT in our DFT code, in r²SCAN, PBEsol and LAK (the meta-GGA of Lebeda, Aschebrock and Kümmel), all on one structure. The junction's potential comes from a slab of 162 atoms, with about 15 Å or more of each crystal, k-points that span 38 Å or more, a Gaussian smearing of 0.1 eV and no search for lower electronic states. Each crystal's potential comes from a bulk run of its own. The plane waves fade out smoothly around 450 eV in r²SCAN, 360 eV in PBEsol and 570 eV in LAK. The conductance per area, G, is averaged over the electrons' energies at 300 K, with the atoms at rest, and is summed over 380 inequivalent k-points in r²SCAN, which the program refined. With G₁ and G₂ the perfect crystals' ballistic conductances, the specific resistance is 1/G − (1/G₁ + 1/G₂)/2, a formula that takes the arriving electrons' directions to be randomised. 1 fΩ m² is 10⁻¹⁵ Ω m². In r²SCAN, PBEsol and LAK we left out the program's second self-consistent run, at 300 K and on refined k-points.", "structure_found_by": "The clean boundary is flat, ordered and at 0 K. 2,115 trials on interatomic potentials, ranked by the learned potential PET-MAD, proposed its forms. r²SCAN relaxed the best in a periodic bicrystal, whose boundaries are about 13 Å apart, and this is the lowest that ended soundly, or the simplest that ties with it. It was then set between two perfect crystals at r²SCAN's lattice, which were held at the offset of that bicrystal's grains, and r²SCAN relaxed the 26 Å between them again, in a slab with about 7 Å or more of each.", "tests": "On 15 ordered grain boundaries in 11 conductors, 25 Å of each crystal in the slab changed the resistance by at most 0.5%. Relaxing a region about 10 Å thicker around each of those boundaries changed its resistance by at most 2%. As a second code, SIESTA with TBtrans repeated 200 of our smaller ordered boundaries in PBEsol, on the same structures and by the same formula. Of those, 95 had a guest, and 183 were drawn at random. It gave no result on 2 more. Our DFT code's whole resistance differed from SIESTA's by a median 1.3%, and by at most 20%.", "lab_check": "This method missed its lab check. As a share of what measured polycrystals show for each boundary crossed, which is itself uncertain by up to twofold, the median resistance of clean coincidence boundaries was about 90% in Al, 20% in Cu and 20% in Ni. Against less certain measurements it was about 50% in Au and 80% in Mo. Aluminium's coherent twin resisted 9 times as much as in its one measurement, in each of two programs. Earlier studies by this method missed too, as real boundaries in bulk metals resisted more than the calculated ones.", "results": {"r²SCAN": {"specific_resistance_fOhm_m2": 0.345, "conductance_per_fOhm_m2": 1.283, "perfect_crystal's_ballistic_conductance_per_fOhm_m2": {"lower grain": 2.23, "upper grain": 2.38}, "percent_of_channels_reflected": {"lower grain": 42.4, "upper grain": 46.1}, "percent_that_must_reflect_for_want_of_a_channel_at_the_same_wavevector_of_this_cell": {"lower grain": 3.0, "upper grain": 9.0}, "program's_estimate_of_the_k_sum's_error_in_the_conductance_percent": 0.7}, "PBEsol": {"specific_resistance_fOhm_m2": 0.352, "conductance_per_fOhm_m2": 1.267, "perfect_crystal's_ballistic_conductance_per_fOhm_m2": {"lower grain": 2.22, "upper grain": 2.36}, "percent_of_channels_reflected": {"lower grain": 42.8, "upper grain": 46.4}, "percent_that_must_reflect_for_want_of_a_channel_at_the_same_wavevector_of_this_cell": {"lower grain": 3.0, "upper grain": 9.0}, "program's_estimate_of_the_k_sum's_error_in_the_conductance_percent": 0.8}, "LAK": {"specific_resistance_fOhm_m2": 0.333, "conductance_per_fOhm_m2": 1.311, "perfect_crystal's_ballistic_conductance_per_fOhm_m2": {"lower grain": 2.25, "upper grain": 2.4}, "percent_of_channels_reflected": {"lower grain": 41.8, "upper grain": 45.4}, "percent_that_must_reflect_for_want_of_a_channel_at_the_same_wavevector_of_this_cell": {"lower grain": 2.0, "upper grain": 8.0}, "program's_estimate_of_the_k_sum's_error_in_the_conductance_percent": 0.8}}, "range_across_methods_as_percent_of_their_mean": 5.7, "resistivity_that_one_such_boundary_across_a_line_every_10_nm_would_add_uOhm_cm": {"r²SCAN": 3.45, "PBEsol": 3.52, "LAK": 3.33}, "copper_calculated_likewise": {"boundary": "Σ3 (77-5)/(-1 -1 11)[1-10] asymmetric tilt boundary", "specific_resistance_fOhm_m2": {"r²SCAN": 0.121, "PBEsol": 0.121, "LAK": 0.123}, "this_boundary's_over_that": {"r²SCAN": 2.9, "PBEsol": 2.9, "LAK": 2.7}}, "the_boundary": {"about": "In r²SCAN, for the clean boundary in the periodic bicrystal. A bond joins atoms within 3.24 Å. An atom is disturbed if its neighbours lie, as a root mean square, over a tenth of the shortest bond from their places in either grain.", "lattice_constants_A": [3.801, 3.801, 3.801], "energy_J_m2": 1.245, "excess_volume_A3_per_A2": 0.21, "repeat's_area_A2": 40.0, "the_boundary's_plane_is": "no mirror or glide plane", "disturbed_atoms_per_nm2": 35.0, "net_bonds_missing_per_nm2": 20.0, "shortest_distances_A": {"bicrystal": {"Rh–Rh": 2.55}, "bulk": {"Rh–Rh": 2.69}}}, "its_electrons": {"method": "r²SCAN", "percent_reflected_at_0.15_eV_below_the_Fermi_level_at_it_and_0.15_eV_above": [44, 44, 44], "least_and_most_Bader_charge_e": {"between_the_crystals": {"Rh": [-0.03, 0.03]}, "in_the_lower_crystal": {"Rh": 0.0}}}, "structure": {"repeat_in_the_plane_A": [[2.6874, 0.0, 0.0], [1.3437, 14.9026, 0.0]], "lower_crystal": {"fills_the_heights_below_A": -0.238, "vectors_A": [[-2.6874, 0.0, 0.0], [-1.3437, -14.9026, 0.0], [-1.3437, -2.302, 0.3427]], "atoms_A": [["Rh", 3.359, 7.451, 6.102]]}, "atoms_between_A": [["Rh", 2.016, 4.184, -0.074], ["Rh", 0.672, 1.874, 0.28], ["Rh", 3.359, 14.478, 0.627], ["Rh", 2.016, 12.177, 0.966], ["Rh", 3.359, 9.875, 1.311], ["Rh", 2.016, 7.58, 1.659], ["Rh", 0.672, 5.273, 1.983], ["Rh", 2.016, 2.966, 2.323], ["Rh", 0.672, 0.663, 2.684], ["Rh", 3.359, 13.257, 3.019], ["Rh", 2.016, 10.957, 3.368], ["Rh", 3.359, 8.672, 3.731], ["Rh", 2.016, 6.363, 4.042], ["Rh", 0.672, 4.052, 4.37], ["Rh", 2.016, 1.744, 4.739], ["Rh", 2.016, 14.332, 5.071], ["Rh", 3.359, 12.039, 5.424], ["Rh", 2.016, 9.773, 5.817], ["Rh", 0.672, 7.458, 6.105], ["Rh", 2.016, 5.144, 6.411], ["Rh", 0.672, 2.85, 6.772], ["Rh", 2.016, 0.518, 7.112], ["Rh", 2.016, 13.103, 7.482], ["Rh", 3.359, 10.858, 7.924], ["Rh", 2.016, 8.542, 8.175], ["Rh", 0.672, 6.221, 8.453], ["Rh", 2.016, 3.959, 8.823], ["Rh", 0.672, 1.63, 9.124], ["Rh", 3.359, 14.171, 9.487], ["Rh", 2.016, 11.933, 10.11], ["Rh", 3.359, 9.59, 10.261], ["Rh", 2.016, 7.286, 10.499], ["Rh", 0.672, 5.05, 10.919], ["Rh", 2.016, 2.748, 11.152], ["Rh", 0.672, 0.418, 11.404], ["Rh", 3.359, 11.027, 12.411], ["Rh", 3.359, 8.224, 12.534], ["Rh", 3.359, 13.597, 12.79], ["Rh", 2.016, 6.058, 13.188], ["Rh", 0.672, 3.782, 13.221], ["Rh", 2.016, 1.45, 13.412], ["Rh", 2.016, 9.529, 14.257], ["Rh", 2.016, 12.081, 14.528], ["Rh", 2.016, 14.674, 14.924], ["Rh", 0.672, 2.478, 15.414], ["Rh", 0.672, 5.172, 15.461], ["Rh", 3.359, 7.8, 15.753], ["Rh", 3.359, 10.516, 16.308], ["Rh", 3.359, 13.134, 16.631], ["Rh", 2.016, 0.872, 16.98], ["Rh", 2.016, 3.644, 17.301], ["Rh", 2.016, 6.265, 17.539], ["Rh", 2.016, 8.883, 17.905], ["Rh", 2.016, 11.578, 18.347], ["Rh", 2.016, 14.232, 18.685], ["Rh", 0.672, 2.02, 18.999], ["Rh", 0.672, 4.7, 19.341], ["Rh", 0.672, 7.33, 19.64], ["Rh", 3.359, 9.972, 19.992], ["Rh", 3.359, 12.657, 20.391], ["Rh", 2.016, 0.436, 20.718], ["Rh", 2.016, 3.108, 21.048], ["Rh", 2.016, 5.769, 21.393], ["Rh", 2.016, 8.415, 21.72], ["Rh", 2.016, 11.07, 22.07], ["Rh", 2.016, 13.755, 22.427], ["Rh", 0.672, 1.526, 22.762], ["Rh", 0.672, 4.188, 23.102], ["Rh", 0.672, 6.851, 23.447], ["Rh", 3.359, 9.511, 23.783], ["Rh", 3.359, 12.178, 24.128], ["Rh", 3.359, 14.852, 24.471], ["Rh", 2.016, 2.616, 24.813], ["Rh", 2.016, 5.279, 25.152]], "upper_crystal": {"fills_the_heights_above_A": 25.328, "vectors_A": [[2.6874, 0.0, 0.0], [1.3437, 14.9026, 0.0], [0.0, 2.6655, 0.3427]], "atoms_A": [["Rh", 4.703, 16.909, 18.989]]}}, "run_times": ["r²SCAN relaxation between two leads, in our DFT code (114 atoms): 22 s on one H100.", "r²SCAN transmission in our DFT code (162 atoms): 155 s on one H100.", "PBEsol transmission in our DFT code (162 atoms): 195 s on one H100.", "LAK transmission in our DFT code (162 atoms): 147 s on one H100."]}